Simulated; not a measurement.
{"formula": "FePdSbO6", "space_group": "P-31c", "property": "magnetic ground state among collinear orders", "method": {"name": "r²SCAN+U (U = 2.5 eV on Fe)", "program": "dft", "known_error": "On oxides and halides with a U in our tests, it told rightly whether a magnet has a net moment or is an antiferromagnet in 158 of 184, missed measured ordered moments by 0.3 μB on average, and gave an order to 10 of 11 that really have none. Its competing phases and elements may have used one too. Put on one zero, their energies agreed within 0.13 meV per atom in nine of ten, but about one magnetic run in fifty ended in another state."}, "notes": ["The moments are spins alone, and a site's is that within a sphere whose radius is about 0.4 of its atom's shortest bond.", "The values with spin–orbit coupling rest on a further run, with no atom moved and the spins started along c. All the others leave it out.", "In our tests on oxides, the gap in r²SCAN with a U missed measured ones by 0.5 eV on average, and was about as often too wide as too narrow."], "caution": "Some of these results are doubtful; see the notes after them.", "structure": {"cell": {"a": 5.09, "c": 8.726}, "sites": [["Fe", "2b", 0, 0, 0], ["Pd", "2c", "1/3", "2/3", 0.25], ["Sb", "2d", "2/3", "1/3", 0.25], ["O", "12i", 0.001, 0.3402, 0.6275]], "relaxed_in": "r²SCAN+U (U = 2.5 eV on Fe)", "starting_structure": "a calculated one from the Alexandria database"}, "values": {"magnetic_order": "antiferromagnetic", "kind_of_order_is_decided_in_this_method": true, "net_moment_μB_per_formula_unit": 0.0, "site_moments_μB": {"Fe": [4.05, -4.05], "O": [0.07, -0.07]}, "with_spin_orbit": {"sizes_of_spin_moments_μB": {"Fe": 4.05}}, "without_it_on_the_same_k_points": {"sizes_of_spin_moments_μB": {"Fe": 4.05}}, "list_of_orders": [{"order": "the ground state's order (spins opposed in all of the Fe–Fe pairs at 4.36 Å and none at 5.09 Å)", "energy_meV_per_magnetic_atom": -18.0}, {"order": "spins opposed in half of the Fe–Fe pairs at 4.36 Å and 2/3 at 5.09 Å", "energy_meV_per_magnetic_atom": -13.3}, {"order": "spins opposed in none of the Fe–Fe pairs at 4.36 Å and 2/3 at 5.09 Å", "energy_meV_per_magnetic_atom": -11.8}, {"order": "spins opposed in all of the Fe–Fe pairs at 4.36 Å and 2/3 at 5.09 Å", "energy_meV_per_magnetic_atom": -9.3}, {"order": "parallel spins", "energy_meV_per_magnetic_atom": 0}]}, "ground_state": {"method": "r²SCAN+U", "program": "dft", "energy_above_hull_meV_per_atom": 60}, "notes_on_the_results": {"notes": ["By their coarse meshes of k-points, the list's energies can be several meV off.", "Spins are opposed in all of the Fe–Fe pairs at 4.36 Å and in none at 5.09 Å. The spins form alternating (001) layers, 4.4 Å apart.", "This is the lowest state found from eight collinear starts. The list's distances and energies, per Fe, are from rougher runs with fewer k-points, on the structure relaxed from parallel spins. With the full k-points, and relaxed only where that promised a gain, this state lies 17.8 meV per Fe below parallel spins. Relaxing this order promised next to no gain, so its structure is the one to which the parallel start relaxed. The list leaves out further states, from −9.0 up."]}}